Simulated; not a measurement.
{"formula": "BaRuIn2Ga", "space_group": "P4/mmm", "property": "electric field gradients and quadrupole couplings", "method": {"name": "r²SCAN", "program": "dft", "known_error": "In our tests on 74 crystals, 83 quadrupole couplings of various elements lay typically 10% from the measured ones, and within 25% four times in five, though small ones can be far off."}, "notes": ["The gradients are for atoms at rest. Vzz is the tensor's principal value of largest size. A coupling is the size of eQVzz/h, for the isotope's tabulated quadrupole moment Q (Stone, IAEA, INDC(NDS)-0833, 2021).", "Spin–orbit coupling is left out, which can move the gradients at and beside In. In our tests it moved some heavy elements' by next to nothing, and Bi's in Bi₂Se₃ by over half."], "caution": "Some of these results are doubtful; see the notes after them.", "structure": {"cell": {"a": 5.172, "c": 4.876}, "sites": [["Ba", "1a", 0, 0, 0], ["Ru", "1d", 0.5, 0.5, 0.5], ["In", "2e", 0, 0.5, 0.5], ["Ga", "1c", 0.5, 0.5, 0]], "relaxed_in": "r²SCAN", "starting_structure": "a calculated one from the Alexandria database"}, "values": {"sites": {"Ba": {"Vzz_1e21_V_per_m2": -0.76, "asymmetry": 0.0, "isotope": "137Ba", "quadrupole_coupling_size_MHz": 4.34, "highest_NQR_line_MHz": 2.17}, "Ru": {"Vzz_1e21_V_per_m2": -0.43, "asymmetry": 0.0, "isotope": "101Ru", "quadrupole_coupling_size_MHz": 4.82, "highest_NQR_line_MHz": 1.45}, "In": {"Vzz_1e21_V_per_m2": -32.1, "asymmetry": 0.09, "isotope": "115In", "quadrupole_coupling_size_MHz": 598, "highest_NQR_line_MHz": 99.7}, "Ga": {"Vzz_1e21_V_per_m2": -19.9, "asymmetry": 0.0, "Vzz_axis": "along c (towards a neighbouring Ru)", "isotope": "69Ga", "quadrupole_coupling_size_MHz": 82.3, "highest_NQR_line_MHz": 41.2}}}, "ground_state": {"method": "r²SCAN", "program": "dft", "energy_above_hull_meV_per_atom": 105, "magnetic_order": "none"}, "notes_on_the_results": {"notes": ["By Löwdin's projections, Ga's p orbital along the axis of Vzz holds 0.84 electrons, and the two across it 0.54 each on average. These counts move charge from anions to cations, so they compare only between sites with like neighbours, and to about 0.03 electron. In our tests such counts followed large changes of a gradient, but not always those of about 10%.", "At Ba, Ru and In, a coarser mesh of k-points may change the gradient by up to a quarter, or by 0.04 × 10²¹ V/m² where it is small."]}, "run_times": {"this_property": ["r²SCAN single point with electric field gradients, 2 runs (5 atoms): 21 s (1,296 k-points) and 38 s (2,904 k-points) on 4 vCPUs (Intel Xeon).", "r²SCAN single point (5 atoms, 640 k-points): 18 s on 4 vCPUs (Intel Xeon).", "Together these used 5.1 vCPU-minutes."]}}